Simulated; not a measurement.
{"material": "amorphous SiO₂/largely crystalline HfO₂ with an oxide layer of 75% Ba and 25% B", "family": "dipole layers between amorphous silica and largely crystalline hafnia", "design": {"dopant": "B", "codopant": "Ba", "share": 75}, "added_cations_1e14_per_cm2": {"B": 1.81, "Ba": 5.44}, "method": "Learned potentials made this structure. NEP89 quenched the two films, and PET-MAD relaxed them, and then, with every mass set to 25 u, melted the middle of the stack at 5000 K, held it at 3200 K for 4.5 ps, cooled it to 1400 K in 9 ps and then to 100 K, and relaxed it. r²SCAN at 500 eV (PAW, Γ point, dipole correction) then relaxed it for up to 12 steps, towards 0.12 eV/Å. Atoms tagged 0 stayed where the potentials put them, and those tagged 2 moved as one body. The undoped stacks' and crystalline oxides' values were calculated beforehand in the DFT code, with the same PAW files. A threshold shift is the vacuum step of a blank, which is the same stack with a layer of HfO₂, less this stack's.", "check_against_measurements": "This method missed its check: for six elements, differences between mean shifts were 0.32 V off, where 0.25 was allowed and predicting no change gives 0.44. That supports a large change's direction, and not its size. The other quantities are unchecked. No measured shift was compared for B. No measured shift was compared for Ba.", "limits": "There is no silicon channel, gate metal or fixed charge, and the layer was put at the interface by hand. The potentials have no explicit long-range electrostatics. PET-MAD's energies favour large dipoles more than r²SCAN's do, so it probably exaggerates differences between layers. The slab's free faces can set its gap. The melt's height is fixed by an assumed volume for each oxide, which the added thickness mostly repeats.", "note": "This is one small glass. Its step scatters from glass to glass by 0.6 to 1.2 V, depending on the layer, so only the mean of many is a prediction. A state's shares are as the DFT code divides it among the atoms, and another division would give other shares.", "zero_of_the_shifts": "The blank only adds HfO₂ to HfO₂, which should shift nothing, yet its vacuum step lies 0.26 ± 0.05 V from that of the stack with no layer, for an unknown cause. So the zero of these shifts is unsure by about that much, and those from the blank were mostly more negative than the measured ones.", "threshold_shift_of_all_cells_V": {"mean": -1.201, "standard_error": 0.093, "cells": 127, "mean_from_the_stack_with_no_layer": -0.94}, "r2SCAN": {"vacuum_step_hafnia_less_silica_eV": 0.305, "slab_gap_eV": 3.812, "highest_filled_state_shares": {"O": 0.95, "Si": 0.0, "Hf": 0.04, "Ba": 0.0, "B": 0.0}, "lowest_empty_state_shares": {"O": 0.68, "Si": 0.21, "Hf": 0.01, "Ba": 0.08, "B": 0.02}, "threshold_shift_V": -1.19, "largest_force_left_eV_per_angstrom": 0.114, "dopants": {"B": {"effective_coordination_number": 2.46, "oxygen_bond_angstrom": 1.319, "share_of_its_oxygens_on_Si": 0.4, "share_of_its_oxygens_on_Hf": 0.2}, "Ba": {"effective_coordination_number": 5.27, "oxygen_bond_angstrom": 2.709, "share_of_its_oxygens_on_Si": 0.35, "share_of_its_oxygens_on_Hf": 0.58}}, "Si_O_Si_bridges": 44, "oxygens_on_one_Si": 8, "O_O_bonds": 0}, "structure_from_the_learned_potentials": {"cell_angstrom": [10.5, 10.5, 29.0], "elements": "O Si O O O O Si O O O Si O O Si O O Si Si Si O O Si O O O Si Si O Si O O O Si O O Si Si O O Si O Si O Si O O O O Si Si O O Si O O Si O O Si O O O O O O O Si O O O Si O O O Hf O O O O O Hf O O Hf O O Hf O O O Hf O O O Hf O O O Hf O Hf O O O O O O O O O O O Hf O O Hf Hf Hf O O Hf O O Hf Hf Hf Hf Hf Hf Hf O O O Hf Hf Hf O O O O O O Hf O Ba O Ba O Ba B O O O O Ba B O O O Ba Ba", "tags": "01001000101100110111010010110011010010011000100000010010000101110110111111221222111211221221211221211122211212222211212222212122211111112111121211111111111111111", "positions_angstrom": [[7.891, 5.193, 6.256], [9.243, 1.504, 10.609], [6.822, 0.282, 7.986], [1.609, 0.13, 7.937], [2.081, 1.339, 10.117], [0.536, 1.276, 5.815], [8.693, 3.921, 6.921], [8.406, 7.182, 7.958], [4.623, 8.228, 12.161], [0.491, 7.145, 7.85], [9.077, 4.697, 10.04], [7.853, 1.832, 9.785], [2.058, 3.404, 5.307], [9.74, 7.282, 8.896], [9.499, 6.263, 10.081], [7.187, 9.001, 9.863], [4.563, 2.6, 8.195], [4.31, 8.263, 10.558], [1.431, 4.846, 10.873], [6.178, 6.104, 12.524], [5.439, 8.671, 7.69], [4.469, 2.812, 13.338], [3.94, 5.146, 5.168], [1.858, 6.798, 5.577], [2.26, 5.484, 9.609], [4.308, 0.776, 5.866], [5.582, 7.402, 13.263], [3.914, 1.736, 12.139], [6.03, 9.64, 8.84], [7.02, 7.79, 5.784], [7.817, 4.382, 13.793], [2.305, 3.607, 11.41], [7.302, 1.797, 8.252], [9.813, 8.676, 9.71], [4.41, 7.724, 5.422], [0.564, 7.515, 6.254], [8.569, 9.032, 10.694], [9.622, 7.086, 5.626], [4.414, 2.258, 5.118], [3.104, 2.325, 10.876], [9.383, 2.298, 11.958], [1.221, 1.483, 8.739], [6.127, 2.892, 8.293], [3.434, 6.524, 5.904], [4.701, 7.158, 14.591], [3.928, 3.719, 7.241], [5.436, 10.142, 5.509], [4.317, 1.161, 7.458], [8.194, 6.815, 6.377], [3.628, 3.622, 5.652], [8.135, 2.38, 6.968], [1.124, 5.829, 12.088], [0.884, 2.815, 6.236], [3.536, 6.479, 7.514], [10.217, 1.424, 9.307], [1.424, 10.497, 6.315], [8.848, 4.271, 8.481], [2.868, 0.084, 5.578], [5.616, 8.594, 6.073], [7.842, 4.557, 11.083], [0.703, 9.109, 5.996], [6.922, 8.295, 13.706], [0.047, 4.088, 10.395], [4.833, 9.708, 9.95], [10.112, 3.799, 6.147], [4.103, 2.765, 9.701], [3.271, 6.637, 9.115], [1.507, 2.741, 7.752], [4.768, 6.848, 9.827], [8.655, 8.148, 12.071], [6.932, 4.642, 12.494], [2.761, 8.034, 9.992], [3.918, 8.931, 16.967], [6.642, 6.155, 20.259], [10.148, 0.625, 22.353], [8.4, 10.008, 22.066], [10.212, 0.832, 20.218], [6.648, 9.686, 23.878], [8.399, 7.285, 21.874], [8.396, 2.035, 21.866], [10.109, 4.791, 18.465], [10.212, 3.351, 19.983], [0.3, 1.611, 15.235], [4.897, 8.539, 23.455], [1.465, 3.771, 18.209], [1.426, 8.892, 18.231], [1.397, 8.541, 23.458], [1.396, 4.762, 22.068], [9.215, 7.615, 14.328], [4.897, 10.01, 22.063], [8.397, 3.286, 23.452], [4.564, 0.926, 18.023], [8.398, 4.76, 22.066], [8.708, 6.462, 18.035], [8.292, 7.377, 19.733], [3.148, 1.994, 23.822], [3.152, 7.245, 23.831], [9.962, 8.621, 19.825], [6.647, 5.874, 22.357], [3.146, 0.818, 20.215], [10.32, 7.15, 16.433], [3.149, 3.346, 20.038], [4.895, 4.761, 22.067], [6.644, 7.246, 23.826], [6.646, 1.994, 23.82], [6.665, 8.532, 19.214], [1.454, 0.916, 18.17], [4.894, 7.286, 21.871], [9.482, 8.91, 16.99], [4.895, 2.035, 21.866], [10.144, 1.993, 23.825], [1.397, 10.01, 22.066], [3.147, 0.625, 22.351], [1.394, 7.288, 21.876], [6.647, 1.407, 20.113], [8.539, 2.114, 19.653], [8.399, 8.538, 23.457], [3.303, 4.826, 18.533], [3.146, 9.687, 23.878], [1.394, 2.038, 21.868], [4.896, 3.286, 23.452], [10.149, 9.685, 23.882], [10.145, 7.243, 23.834], [1.344, 7.5, 19.737], [10.147, 5.876, 22.36], [1.426, 2.293, 19.751], [1.396, 3.288, 23.454], [6.649, 0.623, 22.35], [3.146, 5.876, 22.359], [10.255, 10.1, 18.443], [8.351, 3.657, 18.356], [4.596, 6.532, 18.013], [10.168, 6.067, 20.206], [3.437, 7.112, 16.17], [5.045, 7.432, 19.73], [4.783, 2.116, 19.644], [6.646, 4.434, 23.88], [4.956, 3.664, 18.308], [1.025, 6.426, 18.042], [8.663, 0.821, 18.14], [3.028, 6.104, 20.147], [10.146, 4.433, 23.882], [3.096, 10.047, 18.464], [3.145, 4.434, 23.882], [6.702, 10.065, 17.011], [8.941, 10.496, 11.231], [0.984, 8.077, 12.87], [5.713, 3.531, 12.435], [7.068, 1.144, 12.959], [9.63, 1.151, 15.247], [3.142, 5.165, 16.521], [8.429, 0.772, 15.122], [3.362, 8.613, 19.85], [1.571, 7.479, 15.411], [2.946, 2.462, 16.089], [8.282, 7.979, 13.438], [9.95, 5.178, 16.262], [5.18, 1.886, 14.461], [3.299, 3.667, 13.949], [10.416, 4.033, 13.802], [6.91, 4.798, 16.7]]}, "structure_after_r2SCAN": {"cell_angstrom": [10.5, 10.5, 29.0], "elements": "O Si O O O O Si O O O Si O O Si O O Si Si Si O O Si O O O Si Si O Si O O O Si O O Si Si O O Si O Si O Si O O O O Si Si O O Si O O Si O O Si O O O O O O O Si O O O Si O O O Hf O O O O O Hf O O Hf O O Hf O O O Hf O O O Hf O O O Hf O Hf O O O O O O O O O O O Hf O O Hf Hf Hf O O Hf O O Hf Hf Hf Hf Hf Hf Hf O O O Hf Hf Hf O O O O O O Hf O Ba O Ba O Ba B O O O O Ba B O O O Ba Ba", "tags": "01001000101100110111010010110011010010011000100000010010000101110110111111221222111211221221211221211122211212222211212222212122211111112111121211111111111111111", "positions_angstrom": [[7.891, 5.193, 6.256], [9.268, 1.504, 10.553], [6.822, 0.282, 7.986], [1.609, 0.13, 7.937], [2.046, 1.305, 10.131], [0.536, 1.276, 5.815], [8.693, 3.921, 6.921], [8.406, 7.182, 7.958], [4.677, 8.263, 12.103], [0.491, 7.145, 7.85], [9.114, 4.706, 10.02], [7.849, 1.832, 9.779], [2.058, 3.404, 5.307], [9.74, 7.282, 8.896], [9.506, 6.279, 10.086], [7.177, 9.002, 9.85], [4.563, 2.6, 8.195], [4.335, 8.274, 10.522], [1.47, 4.851, 10.829], [6.283, 6.172, 12.394], [5.439, 8.671, 7.69], [4.477, 2.907, 13.227], [3.94, 5.146, 5.168], [1.858, 6.798, 5.577], [2.345, 5.44, 9.577], [4.308, 0.776, 5.866], [5.641, 7.421, 13.176], [3.932, 1.727, 12.104], [6.03, 9.64, 8.84], [7.02, 7.79, 5.784], [7.777, 4.316, 13.677], [2.279, 3.578, 11.368], [7.302, 1.797, 8.252], [9.81, 8.7, 9.66], [4.41, 7.724, 5.422], [0.564, 7.515, 6.254], [8.572, 9.053, 10.654], [9.622, 7.086, 5.626], [4.414, 2.258, 5.118], [3.083, 2.3, 10.868], [9.462, 2.331, 11.864], [1.221, 1.483, 8.739], [6.127, 2.892, 8.293], [3.434, 6.524, 5.904], [4.746, 7.095, 14.45], [3.928, 3.719, 7.241], [5.436, 10.142, 5.509], [4.317, 1.161, 7.458], [8.194, 6.815, 6.377], [3.628, 3.622, 5.652], [8.135, 2.38, 6.968], [1.16, 5.871, 11.998], [0.884, 2.815, 6.236], [3.536, 6.479, 7.514], [10.193, 1.422, 9.222], [1.424, 10.497, 6.315], [8.848, 4.271, 8.481], [2.868, 0.084, 5.578], [5.616, 8.594, 6.073], [7.852, 4.539, 11.004], [0.703, 9.109, 5.996], [6.959, 8.316, 13.655], [0.097, 4.117, 10.303], [4.817, 9.731, 9.917], [10.112, 3.799, 6.147], [4.069, 2.73, 9.681], [3.315, 6.623, 9.112], [1.507, 2.741, 7.752], [4.818, 6.87, 9.787], [8.661, 8.152, 11.994], [6.927, 4.668, 12.387], [2.783, 8.012, 9.971], [3.963, 9.009, 16.627], [6.689, 6.256, 19.871], [10.186, 0.719, 21.975], [8.438, 10.103, 21.688], [10.246, 0.929, 19.836], [6.686, 9.781, 23.5], [8.437, 7.379, 21.496], [8.434, 2.129, 21.489], [10.147, 4.87, 18.116], [10.242, 3.443, 19.629], [0.389, 1.543, 14.909], [4.935, 8.633, 23.078], [1.498, 3.845, 17.871], [1.46, 8.988, 17.882], [1.435, 8.635, 23.081], [1.435, 4.856, 21.691], [9.237, 7.561, 14.193], [4.935, 10.104, 21.686], [8.435, 3.38, 23.075], [4.587, 1.023, 17.657], [8.436, 4.854, 21.689], [8.772, 6.585, 17.655], [8.341, 7.48, 19.374], [3.187, 2.088, 23.445], [3.19, 7.339, 23.453], [9.992, 8.729, 19.457], [6.686, 5.968, 21.98], [3.18, 0.902, 19.842], [10.306, 7.243, 16.129], [3.178, 3.424, 19.697], [4.933, 4.856, 21.69], [6.682, 7.34, 23.448], [6.685, 2.088, 23.443], [6.712, 8.633, 18.84], [1.496, 1.009, 17.796], [4.932, 7.38, 21.493], [9.502, 9.029, 16.646], [4.933, 2.13, 21.489], [10.182, 2.087, 23.448], [1.435, 10.105, 21.688], [3.185, 0.719, 21.974], [1.432, 7.382, 21.499], [6.687, 1.475, 19.723], [8.569, 2.22, 19.282], [8.437, 8.632, 23.079], [3.331, 4.903, 18.232], [3.184, 9.781, 23.501], [1.432, 2.132, 21.491], [4.934, 3.38, 23.075], [10.187, 9.779, 23.504], [10.183, 7.337, 23.457], [1.375, 7.602, 19.383], [10.185, 5.97, 21.983], [1.45, 2.374, 19.396], [1.434, 3.382, 23.077], [6.687, 0.717, 21.973], [3.184, 5.97, 21.982], [10.296, 10.213, 18.078], [8.364, 3.786, 18.029], [4.627, 6.597, 17.688], [10.194, 6.172, 19.828], [3.393, 7.162, 15.934], [5.098, 7.538, 19.379], [4.819, 2.193, 19.292], [6.685, 4.528, 23.503], [4.996, 3.751, 17.987], [1.116, 6.515, 17.698], [8.729, 0.97, 17.734], [3.064, 6.204, 19.802], [10.185, 4.528, 23.505], [3.134, 10.127, 18.108], [3.183, 4.528, 23.505], [6.732, 10.181, 16.695], [8.962, 10.509, 11.182], [1.017, 8.188, 12.659], [5.65, 3.64, 12.26], [7.067, 1.311, 12.802], [9.745, 1.025, 14.869], [3.164, 5.212, 16.222], [8.576, 0.582, 14.698], [3.413, 8.706, 19.489], [1.569, 7.578, 15.085], [2.938, 2.504, 15.898], [8.296, 7.983, 13.348], [10.033, 5.226, 15.974], [5.249, 2.056, 14.36], [3.266, 3.739, 13.767], [10.491, 4.083, 13.736], [6.822, 4.953, 16.457]]}, "run_times": ["melt and quench of 2 cells with the learned potential PET-MAD, 64 runs (161 atoms): 2,412 to 5,776 s each on 4 vCPUs (AMD EPYC, Intel Xeon).", "r²SCAN relaxation, 127 runs (161 atoms): 145 to 1,361 s each on 16 vCPUs (AMD EPYC, Intel Xeon).", "HSE06 single point, 4 runs (161 atoms): 415 to 1,049 s each on 16 vCPUs (AMD EPYC, Intel Xeon)."]}